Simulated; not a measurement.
{"formula": "SrZrO3", "space_group": "R-3c", "property": "band gap under pressure", "method": {"name": "r²SCAN, from cells of slightly less and more volume with the shape and atoms relaxed, at 0 K", "program": "dft", "known_error": "In our tests of r²SCAN on nine mostly stiff crystals without moments, the gap's dE/d ln V was on average 1.0 eV from the measured one and its dE/dP 7 meV per GPa, though a soft crystal's error per GPa can be many times that."}, "notes": ["The remaining notes are on the crystal's structure and ground state.", "The gap in r²SCAN is typically 20 to 30% too narrow, by our tests."], "caution": "Some of these results are doubtful; see the notes after them.", "structure": {"cell": {"a": 5.837, "c": 14.178}, "sites": [["Sr", "6a", 0, 0, 0.25], ["Zr", "6b", 0, 0, 0], ["O", "18e", 0.4324, 0, 0.25]], "relaxed_in": "r²SCAN", "starting_structure": "a calculated one from the Open Quantum Materials Database"}, "values": {"gap_slope_with_pressure_meV_per_GPa": 17.1, "gap_slope_with_log_volume_eV": -2.73, "least_direct_gap_slope_with_log_volume_eV": -1.3, "hydrostatic_bulk_modulus_GPa": 160}, "measured": ["Measured on SrZrO3 (Pnma): bulk modulus 157 GPa (powder, quoted from McKnight et al. and Knight and Bull)."], "ground_state": {"method": "r²SCAN", "program": "dft", "energy_above_hull_meV_per_atom": 7, "band_gap_eV": 4.25, "magnetic_order": "none"}, "notes_on_the_results": {"notes": ["With 2% less and more volume (steps of 0.02 in ln V), and the shape and atoms relaxed, the pressure changes by +3.34 and −3.08 GPa, which is a bulk modulus of 160 GPa. Each 1% of volume changes a by 0.28% and c by 0.43%.", "The r²SCAN gap changes by +54 meV when squeezed and by −56 meV when stretched, so dE/d ln V is −2.73 eV and dE/dP is 17.1 meV per GPa.", "The least direct gap changes by +25 meV when squeezed and by −27 meV when stretched, so its dE/d ln V is −1.30 eV and its dE/dP is 8.1 meV per GPa.", "Its elastic constants didn't settle whether the structure is mechanically stable, and these results are for it with its symmetry kept.", "The remaining notes are on the crystal's structure and ground state.", "The crystal lies 7 meV per atom above another structure of this formula, a measured one (COD 1528398) in space group Pnma."]}, "run_times": {"this_property": ["r²SCAN relaxation in a fixed cell, 5 runs (10 atoms, 7×7×7 k-mesh): from 6 s (1 step) to 9 s (3 steps) on 16 vCPUs (AMD EPYC), summing to 36 s.", "r²SCAN single point with band energies, 3 runs (10 atoms, 4×4×4 k-mesh, bands at 36 k-points): 13 s each on 4 vCPUs (AMD EPYC), summing to 39 s.", "Together these used 12 vCPU-minutes."]}}